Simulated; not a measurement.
{"reaction": "[In(H₃SiO₄)(H₂O)₅]²⁺ + H₃SiO₄⁻ ⇌ [In(H₃SiO₄)₂(H₂O)₅]⁺", "what": "Binding of H₃SiO₄⁻, to give In(III) with 2 × silicate, at a net charge of +1", "ligand": {"name": "silicate", "as_a_neutral_molecule": "H₄SiO₄", "SMILES_without_its_movable_protons,_and_with_its_donors_numbered": "[O-:1][Si]([O-:2])([O-:3])[O-:4]"}, "about": "An equilibrium in water at 25 °C and infinite dilution, of the sort that decides what wet etches, cleans and polishes dissolve and keep in solution. A complex here has one central atom, and is given in its lowest form found, with whatever number of bound waters that has. Ions and ligands are crossed to fill series, so many of these species would really precipitate, polymerise or react further, or form too slowly to be seen, and none of that is considered.", "series": ["Binding of H₃SiO₄⁻, to give M(III) with 2 × silicate, at a net charge of +1", "Binding of L, with a charge of −1, to give In(III) with 2 × L, at a net charge of +1", "Binding of H₃SiO₄⁻, to give In(III) with n × silicate, at a net charge of +3 − n"], "method": {"solvent": "There are two models of the water, both inside a continuum. The fuller one gives each solute 12 explicit outer waters, beyond any that are bound to its centre. The other has no outer waters. The continuum has no hydrogen bonds, and hydrates small or highly charged ions too weakly, so without outer waters a reaction that neutralises charge is often too favourable by many powers of ten.", "structures": "The learned potential OrbMol-v2, with a cheap continuum and corrections from DFT, searched the number of bound waters, the donors, the protons' places, the shape and the conformation. The lowest forms were then relaxed in B3LYP-D4 by PySCF, in C-PCM water with SMD's radii, with def2-SVP on H to F, def2-TZVP on heavier atoms (less the main groups' f functions), and diffuse functions on N, chalcogens and halogens. They were ranked by their free energy in ωB97M-V, the main method, less 8 kJ/mol for each bound water, which is our estimate of its gain from outer waters. The lowest was given outer waters, as were any close second and any likely form with one or two more bound waters, which may last only among outer ones. The lowest of those was then taken, by that method and the potential's vibrations, or by DFT's own where those were in doubt. It's used in every method. The model with no outer waters uses the form from which that cluster was begun, which needn't be its own lowest. Except under its clusters, a species is described below as it is with no outer waters.", "outer_waters": "The learned potential searched about 250 arrangements of the outer waters on that form, and B3LYP-D4 relaxed the whole of the likeliest cluster in which the solute keeps its protons and ligands. Its vibrations are from one-sided differences of DFT's forces, less the potential's estimate of their anharmonic error. A solute X has the chemical potential of X(H₂O)₁₂, less that of (H₂O)₁₂ at a twelfth of the liquid's concentration. One minimum so stands for the liquid's many arrangements. Bound waters may come off as it relaxes, which leaves more than 12 outer ones, and those further ones are subtracted at water's own chemical potential. The solute's conformation isn't searched again among the waters, so it may keep an inner hydrogen bond that they would really open. A free ligand, or an ion with only water's ligands, usually has the mean of two or three independent searches. Any CCSD(T) value with outer waters is ωB97M-V's, plus what CCSD(T) changes in the reaction without them, in which each proton is for this counted as H₃O⁺ less H₂O. There is none if a species has another form among the waters.", "free_energies": "All methods share the terms for nuclear motion: a rigid rotor with B3LYP-D4's unscaled harmonic vibrations, from differences of its forces, with Grimme's free-rotor entropy for modes under about 100 cm⁻¹. Small imaginary wavenumbers, which waters' nearly free turns often give, count as real. The terms include the spin's multiplicity and the symmetry number, which for a complex and its clusters is that of its donors on the nearest ideal polyhedron, halved if it's chiral and its ligand isn't. A linear complex has the whole molecule's, if that is larger. Other forms, conformers and orbital degeneracy aren't counted. Solutes are at 1 mol/L, and water is the pure liquid.", "energies": "Final energies are single points by PySCF, in the def2-TZVPD basis with density fitting, in SMD's continuum of water at 25 °C, with SMD18's radii for Br and I and at least 2 Å for each metal. Elements past Kr have def2's scalar-relativistic core potentials, and there is no other relativity, no spin–orbit coupling and no counterpoise correction. The second continuum is C-PCM, with 1.2 times the van der Waals radii (1.32 Å for H, and at least 2.4 Å for metals) and no surface tensions. The values in a vacuum are on the same structures. There most ions with two or more negative charges don't bind their last electrons, which only the basis holds in.", "water": "With outer waters, a water molecule's chemical potential is the step from (H₂O)₁₂ to (H₂O)₁₃, by the means of about 16 searches of each. Without them, it's that of one molecule in the continuum, at 55.34 mol/L.", "properties": "Charges, spins and Wiberg's bond orders are of ωB97M-V's orbitals in SMD, in intrinsic atomic orbitals that are built on the free atoms' Hartree–Fock orbitals. The frontier levels are that calculation's too, where the lowest empty one is often a diffuse state, and the dipole is about the centre of mass.", "tests": "Of 464 species that were searched again with twice the starts, 13 came out over 14 kJ/mol lower with outer waters, which is 2.5 powers of ten in a constant, and 13 as much higher. The largest fall was 25 kJ/mol. Of 925 searches of outer waters on ions that had several, 1 ended over 25 kJ/mol above their middle one, or the lower of two. Such a stray is left out, but wouldn't be noticed in a complex with a ligand, which nearly always has only one. In 189 reactions with no outer waters, ωB97M-V/def2-QZVPPD was 2.9 kJ/mol from the main method on average (4.2% of their free energies' mean size). In 189 reactions with no outer waters, ωB97M-V by Psi4 was 0.9 kJ/mol from the main method on average (1.3% of their free energies' mean size).", "runs": "The runs below include those on rival forms, whose warnings needn't apply to the forms that are used."}, "results": [{"model": "with 12 outer waters", "equation": "[In(H₃SiO₄)(H₂O)₅]²⁺ + H₃SiO₄⁻ ⇌ [In(H₃SiO₄)₂(H₂O)₅]⁺", "known_error": "Against 553 binding constants that were measured, or follow from measured constants, ωB97M-V's values with 12 outer waters were 2.5 powers of ten off on average (50% of their mean size), with a mean error of +1.8. The other methods' average misses were: PBE0-D3(BJ) 3.3, r²SCAN-D4 2.9, CCSD(T) 2.5 (on 131). Between like-charged cases that differ only in the ion or the ligand, the 2741 changes were off by 67% of their measured mean size, and 92% of the 1754 of a power of ten or more had the right sign. Within one oxidation state, the 2708 changes were off by 67% of their measured mean size, and 92% of the 1736 of a power of ten or more had the right sign. The check of ωB97M-V, whose marks were 2 powers of ten, 50% and 85%, was missed. For the 270 with a ligand that we class, like this one, as binding by one donor, the mean error was +0.3, with a standard deviation of 1.9. For the 137 with this case's charges, the mean error was +1.3, with a standard deviation of 2.0. For the 17 with this ion, the mean error was +0.4, with a standard deviation of 2.4. For the 5 with this ligand, the mean error was −0.6, with a standard deviation of 1.7.", "scatter": "Independent searches of one solute's outer waters scatter by about 6 kJ/mol, which here is a standard deviation of about 1.5 in the value.", "log₁₀ K of binding": {"ωB97M-V": 5.6, "PBE0-D3(BJ)": 2.5, "r²SCAN-D4": 3.5}, "agreement": "The 3 methods agree in sign, and span 3.1, or 55% of ωB97M-V's value. They share the structures and the model of the water, whose errors aren't in that spread."}, {"model": "with no outer waters", "equation": "[In(H₃SiO₄)(H₂O)₅]²⁺ + H₃SiO₄⁻ ⇌ [In(H₃SiO₄)₂(H₂O)₅]⁺", "known_error": "Against 553 binding constants that were measured, or follow from measured constants, ωB97M-V's values with no outer waters were 9.3 powers of ten off on average (185% of their mean size), with a mean error of +9.3. The other methods' average misses were: PBE0-D3(BJ) 10.0, r²SCAN-D4 10.1, LC-ωPBE-D3(BJ) 10.4, CCSD(T) 9.1 (on 188). Between like-charged cases that differ only in the ion or the ligand, the 2741 changes were off by 121% of their measured mean size, and 93% of the 1754 of a power of ten or more had the right sign. Within one oxidation state, the 2708 changes were off by 120% of their measured mean size, and 93% of the 1736 of a power of ten or more had the right sign. The check of ωB97M-V, whose marks were 2 powers of ten, 50% and 85%, was missed. For the 270 with a ligand that we class, like this one, as binding by one donor, the mean error was +6.9, with a standard deviation of 5.1. For the 137 with this case's charges, the mean error was +7.7, with a standard deviation of 4.2. For the 17 with this ion, the mean error was +11.2, with a standard deviation of 5.1. For the 5 with this ligand, the mean error was +8.7, with a standard deviation of 4.0.", "log₁₀ K of binding": {"ωB97M-V": 10.8, "PBE0-D3(BJ)": 10.2, "r²SCAN-D4": 11.6, "LC-ωPBE-D3(BJ)": 9.7}, "agreement": "The 4 methods agree in sign, and span 1.9, or 18% of ωB97M-V's value. They share the structures and the model of the water, whose errors aren't in that spread.", "in_another_continuum": {"ωB97M-V in C-PCM": 21.6}}], "free_energy's_parts_kJ_per_mol": {"ωB97M-V energy in a vacuum": -1037.9, "ωB97M-V SMD solvation": 915.6, "B3LYP-D4 nuclear motion, with spin and symmetry": 60.5, "total with no outer waters": -61.8, "ωB97M-V change to the model with outer waters": 29.9, "total with 12 outer waters": -31.9}, "species": [{"species": "[In(H₃SiO₄)(H₂O)₅]²⁺", "spin": "singlet", "coordination_number": 6, "shape": "octahedral", "opposite_each_other": ["H₂O and H₂O", "H₂O and H₂O", "H₂O and O of H₃SiO₄"], "bonds_to_the_centre": [{"donor": "O of H₃SiO₄", "B3LYP-D4_lengths_Å": [2.071], "ωB97M-V_bond_orders": [0.49]}, {"donor": "H₂O", "B3LYP-D4_lengths_Å": [2.207, 2.215, 2.22, 2.236, 2.243], "ωB97M-V_bond_orders": [0.32, 0.31, 0.3, 0.31, 0.3]}], "ωB97M-V_charges_e": {"In": 1.7, "H₃SiO₄": -0.54, "H₂O, on average": 0.17}, "the_ligands'_movable_protons_are_on": {"O": 3}, "most_positive_proton": {"on": "O", "ωB97M-V_charge_e": 0.448, "B3LYP-D4_bond_length_Å": 0.974}, "ωB97M-V_levels_eV": {"highest filled": -11.483, "lowest empty": -0.069}, "ωB97M-V_dipole_D": 15.84, "ωB97M-V_SMD_solvation_energy_kJ_per_mol": -957.1, "B3LYP-D4_zero_point_energy_kJ_per_mol": 452.9, "symmetry_number": 4, "searched": {"relaxations by the learned potential": 660, "constitutions ranked by DFT": 35, "forms that DFT began to relax": 10}, "forms_compared_with_outer_waters": {"about": "Each is from its own search, and as DFT left it. Their free energies are by ωB97M-V and the learned potential's vibrations, and are unsure by about 10 kJ/mol. ", "forms": [{"form": "[In(H₃SiO₄)(H₂O)₅]²⁺", "spin": "singlet", "shape": "octahedral", "donors": {"O of H₃SiO₄": 1, "H₂O": 5}, "the_ligands'_movable_protons_are_on": {"O": 3}, "free_energy_kJ_per_mol": 0}, {"form": "[In(H₃SiO₄)(H₂O)₆]²⁺", "spin": "singlet", "shape": "pentagonal bipyramidal", "donors": {"O of H₃SiO₄": 1, "H₂O": 6}, "the_ligands'_movable_protons_are_on": {"O": 3}, "free_energy_kJ_per_mol": 26}]}, "its_clusters_with_outer_waters": [{"hydrogen_bonds_given_to_the_outer_waters": 11, "hydrogen_bonds_taken_from_them": 3, "ωB97M-V_charge_on_them_e": 0.8, "B3LYP-D4_bonds_to_the_centre_Å": {"O of H₃SiO₄": [2.089], "H₂O": [2.189, 2.197, 2.217, 2.249, 2.275]}, "ωB97M-V_chemical_potential_less_that_with_no_outer_waters_kJ_per_mol": -44.9}]}, {"species": "H₃SiO₄⁻", "spin": "singlet", "the_ligands'_movable_protons_are_on": {"O": 3}, "most_positive_proton": {"on": "O", "ωB97M-V_charge_e": 0.409, "B3LYP-D4_bond_length_Å": 0.968}, "ωB97M-V_most_negative_donor's_charge_e": -1.24, "ωB97M-V_levels_eV": {"highest filled": -9.673, "lowest empty": 0.75}, "ωB97M-V_dipole_D": 2.56, "ωB97M-V_SMD_solvation_energy_kJ_per_mol": -328.1, "B3LYP-D4_zero_point_energy_kJ_per_mol": 118.1, "symmetry_number": 3, "searched": {"relaxations by the learned potential": 176, "constitutions ranked by DFT": 1, "forms that DFT began to relax": 5}, "its_clusters_with_outer_waters": [{"hydrogen_bonds_given_to_the_outer_waters": 3, "hydrogen_bonds_taken_from_them": 6, "ωB97M-V_charge_on_them_e": -0.26, "ωB97M-V_chemical_potential_less_that_with_no_outer_waters_kJ_per_mol": -28.3}, {"hydrogen_bonds_given_to_the_outer_waters": 3, "hydrogen_bonds_taken_from_them": 6, "ωB97M-V_charge_on_them_e": -0.26, "ωB97M-V_chemical_potential_less_that_with_no_outer_waters_kJ_per_mol": -24.0}, {"hydrogen_bonds_given_to_the_outer_waters": 3, "hydrogen_bonds_taken_from_them": 6, "ωB97M-V_charge_on_them_e": -0.25, "ωB97M-V_chemical_potential_less_that_with_no_outer_waters_kJ_per_mol": -29.5}]}, {"species": "[In(H₃SiO₄)₂(H₂O)₅]⁺", "spin": "singlet", "coordination_number": 7, "shape": "pentagonal bipyramidal", "opposite_each_other": ["O of H₃SiO₄ and O of H₃SiO₄"], "bonds_to_the_centre": [{"donor": "O of H₃SiO₄", "B3LYP-D4_lengths_Å": [2.056, 2.072], "ωB97M-V_bond_orders": [0.5, 0.49]}, {"donor": "H₂O", "B3LYP-D4_lengths_Å": [2.343, 2.35, 2.365, 2.37, 2.42], "ωB97M-V_bond_orders": [0.24, 0.24, 0.23, 0.23, 0.21]}], "ωB97M-V_charges_e": {"In": 1.57, "H₃SiO₄, on average": -0.57, "H₂O, on average": 0.11}, "the_ligands'_movable_protons_are_on": {"O": 6}, "most_positive_proton": {"on": "O", "ωB97M-V_charge_e": 0.43, "B3LYP-D4_bond_length_Å": 0.971}, "ωB97M-V_levels_eV": {"highest filled": -11.149, "lowest empty": 0.118}, "ωB97M-V_dipole_D": 8.41, "ωB97M-V_SMD_solvation_energy_kJ_per_mol": -369.6, "B3LYP-D4_zero_point_energy_kJ_per_mol": 580.2, "symmetry_number": 10, "searched": {"relaxations by the learned potential": 924, "constitutions ranked by DFT": 63, "forms that DFT began to relax": 9}, "other_forms": [{"form": "[In(H₃SiO₄)₂(H₂O)₄]⁺", "spin": "singlet", "shape": "octahedral", "donors": {"O of H₃SiO₄": 2, "H₂O": 4}, "the_ligands'_movable_protons_are_on": {"O": 6}, "free_energy_above_it_with_no_outer_waters_kJ_per_mol": {"ωB97M-V": -21.1, "PBE0-D3(BJ)": -27.5, "r²SCAN-D4": -19.5, "LC-ωPBE-D3(BJ)": -29.6}}], "B3LYP-D4_harmonic_wavenumbers_cm⁻¹": "10 34 47 53 64 86 112 116 122 125 140 140 154 161 164 168 188 191 195 200 207 224 231 241 259 264 267 274 276 286 299 304 327 337 340 352 369 373 382 385 390 400 410 454 468 492 498 562 567 592 603 715 755 761 787 788 800 810 824 830 853 866 873 893 920 928 996 1027 1043 1566 1580 1598 1602 1609 3468 3493 3520 3636 3748 3774 3789 3792 3798 3800 3801 3803 3805 3807 3812 3827", "B3LYP-D4_atoms_Å": "In 0.000 0.000 0.000; O -1.983 -0.542 -0.254; Si -2.901 -1.469 0.662; O -2.995 -0.731 2.145; O -4.398 -1.779 0.071; O -2.157 -2.940 0.809; O 1.943 0.621 0.261; Si 2.832 1.836 -0.254; O 1.832 2.745 -1.235; O 3.371 2.716 1.021; O 4.185 1.418 -1.091; O -0.606 2.332 0.229; O 0.693 -1.664 -1.496; O 0.428 -1.964 1.216; O 0.027 0.877 -2.196; O -0.499 0.477 2.267; H -1.400 0.124 2.458; H 0.560 -1.779 2.160; H 0.021 2.864 -0.300; H 2.192 3.518 -1.697; H 0.620 1.661 -2.168; H 0.401 -1.449 -2.397; H -2.573 -3.643 1.330; H -5.037 -1.052 0.008; H 4.079 3.362 0.880; H 4.079 0.924 -1.918; H -3.479 -1.158 2.868; H -0.589 1.443 2.312; H 0.356 -2.556 -1.313; H -0.845 1.218 -2.455; H -0.365 -2.547 1.172; H -1.485 2.522 -0.137", "forms_compared_with_outer_waters": {"about": "Each is from its own search, and as DFT left it. Their free energies are by ωB97M-V and B3LYP-D4's vibrations, since the learned potential's were in doubt here.", "forms": [{"form": "[In(H₃SiO₄)₂(H₂O)₅]⁺", "spin": "singlet", "shape": "pentagonal bipyramidal", "donors": {"O of H₃SiO₄": 2, "H₂O": 5}, "the_ligands'_movable_protons_are_on": {"O": 6}, "free_energy_kJ_per_mol": 0}, {"form": "[In(H₃SiO₄)₂(H₂O)₄]⁺", "spin": "singlet", "shape": "octahedral", "donors": {"O of H₃SiO₄": 2, "H₂O": 4}, "the_ligands'_movable_protons_are_on": {"O": 6}, "free_energy_kJ_per_mol": 9}]}, "its_clusters_with_outer_waters": [{"hydrogen_bonds_given_to_the_outer_waters": 12, "hydrogen_bonds_taken_from_them": 5, "ωB97M-V_charge_on_them_e": 0.6, "B3LYP-D4_bonds_to_the_centre_Å": {"O of H₃SiO₄": [2.073, 2.083], "H₂O": [2.287, 2.313, 2.378, 2.384, 2.425]}, "ωB97M-V_chemical_potential_less_that_with_no_outer_waters_kJ_per_mol": -42.3}], "the_first_cluster's_B3LYP-D4_atoms_Å": "In 0.000 0.000 0.000; O -1.904 -0.775 -0.340; Si -2.818 -1.746 0.566; O -2.513 -1.515 2.174; O -4.416 -1.529 0.261; O -2.456 -3.295 0.160; O 1.823 0.961 0.219; Si 2.315 2.481 0.018; O 1.032 3.365 -0.520; O 2.783 3.177 1.435; O 3.578 2.510 -1.029; O -1.093 2.011 0.665; O 0.845 -1.131 -1.913; O 0.615 -2.085 0.710; O -0.223 1.322 -2.021; O -0.064 -0.056 2.312; H -0.941 -0.413 2.564; H 1.392 -2.252 1.309; H -0.528 2.740 0.336; H 1.131 4.342 -0.677; H 0.002 2.245 -1.795; H 0.466 -0.678 -2.684; H -2.890 -4.041 0.648; H -4.818 -0.661 0.509; H 3.582 2.772 1.868; H 3.623 1.700 -1.596; H -3.150 -0.941 2.679; H 0.063 0.836 2.718; H 0.502 -2.056 -1.935; H -1.169 1.299 -2.294; H 0.562 -2.808 0.052; H -1.986 2.165 0.269; O 3.516 0.088 -2.348; H 3.597 0.063 -3.313; H 2.664 -0.355 -2.157; O -0.240 -3.596 -1.421; H -0.061 -4.507 -1.697; H -1.099 -3.607 -0.930; O 4.887 1.823 2.472; H 4.654 0.953 2.066; H 4.817 1.684 3.429; O 0.768 2.354 3.332; H 0.103 3.059 3.346; H 1.461 2.681 2.718; O -5.331 0.923 1.053; H -4.779 1.561 0.531; H -6.253 1.195 0.936; O -3.663 -5.280 1.530; H -4.321 -5.760 1.002; H -3.046 -5.965 1.832; O -4.252 0.115 3.438; H -4.692 0.525 2.654; H -3.793 0.843 3.883; O -2.862 0.691 -2.306; H -2.593 0.013 -1.620; H -3.344 0.223 -3.003; O 1.338 5.989 -0.964; H 1.556 6.477 -0.154; H 0.535 6.419 -1.300; O 2.736 -2.519 2.291; H 3.275 -1.762 1.946; H 2.546 -2.298 3.215; O 3.947 -0.396 1.122; H 3.130 0.036 0.744; H 4.482 -0.649 0.354; O -3.598 2.410 -0.394; H -3.470 1.877 -1.220; H -3.805 3.313 -0.680"}], "run_times": ["a search by a learned potential (OrbMol-v2, with a cheap continuum), with single points by B3LYP-D4 in C-PCM water in PySCF, 2 runs (27 to 32 atoms): 374 to 641 s each on 16 vCPUs (AMD EPYC).", "relaxation of the likeliest forms by B3LYP-D4 in C-PCM water, in PySCF, 2 runs (24 to 27 atoms): 138 to 895 s each on 8 vCPUs (AMD EPYC, Intel Xeon).", "a search by a learned potential (OrbMol-v2, with a cheap continuum), with single points and forces by B3LYP-D4 in C-PCM water in PySCF, 4 runs (27 to 32 atoms): 338 to 925 s each on 16 vCPUs (AMD EPYC, Intel Xeon).", "a search by a learned potential (OrbMol-v2, with a cheap continuum), with single points by B3LYP-D4 in C-PCM water in PySCF, 2 runs (3 to 8 atoms): 18 to 67 s each on 8 vCPUs (AMD EPYC).", "relaxation of the likeliest forms by B3LYP-D4 in C-PCM water, in PySCF, 2 runs (3 to 8 atoms): 17 to 177 s each on 4 vCPUs (AMD EPYC).", "vibrations by B3LYP-D4 in C-PCM water, in PySCF, 2 runs (3 to 8 atoms): 5 to 91 s each on 4 vCPUs (AMD EPYC).", "def2-TZVPD single points in PySCF, in four functionals in SMD water, and in ωB97M-V also in C-PCM and a vacuum, 7 runs (3 to 24 atoms): 11 to 1,089 s each on 4 vCPUs (AMD EPYC).", "def2-TZVPD single points in PySCF, in four functionals in SMD water, and in ωB97M-V also in C-PCM and a vacuum, 5 runs (27 to 32 atoms): 472 to 1,493 s each on 8 vCPUs (AMD EPYC, Intel Xeon).", "vibrations by B3LYP-D4 in C-PCM water, in PySCF (24 atoms): 742 s on 16 vCPUs (AMD EPYC).", "a search for forms with more bound waters by a learned potential (OrbMol-v2, with a cheap continuum), with single points by B3LYP-D4 in C-PCM water in PySCF (27 atoms): 106 s on 8 vCPUs (AMD EPYC).", "a search of outer waters by a learned potential (OrbMol-v2, with a cheap continuum), 7 runs (44 to 68 atoms): 609 to 1,546 s each on 32 vCPUs (AMD EPYC).", "relaxation with outer waters by B3LYP-D4 in C-PCM water, in PySCF, 4 runs (60 to 68 atoms): 797 to 2,664 s each on 32 vCPUs (AMD EPYC, Intel Xeon).", "def2-TZVPD single points in PySCF, in three functionals in SMD water, 3 runs (60 to 65 atoms): 987 to 1,376 s each on 32 vCPUs (AMD EPYC).", "vibrations with outer waters by B3LYP-D4 in C-PCM water, in PySCF, 16 runs (44 to 68 atoms): 1,371 to 5,461 s each on 32 vCPUs (AMD EPYC, Intel Xeon).", "relaxation with outer waters by B3LYP-D4 in C-PCM water, in PySCF, 3 runs (44 atoms): 348 to 768 s each on 16 vCPUs (AMD EPYC, Intel Xeon).", "def2-TZVPD single points in PySCF, in three functionals in SMD water, 3 runs (44 atoms): 546 to 598 s each on 16 vCPUs (AMD EPYC, Intel Xeon).", "relaxation of the likeliest forms by B3LYP-D4 in C-PCM water, in PySCF (32 atoms): 1,799 s on 16 vCPUs (Intel Xeon).", "vibrations by B3LYP-D4 in C-PCM water, in PySCF, 2 runs (29 to 32 atoms): 1,171 to 1,460 s each on 32 vCPUs (AMD EPYC).", "def2-TZVPD single points in PySCF, in three functionals in SMD water (68 atoms): 979 s on 60 vCPUs (Intel Xeon)."]}